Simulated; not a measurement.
{"series": "Crystals of M2(C10H15N)2(NMe2)4 (C10H15N is [N-2]C12CC3CC(CC(C3)C1)C2; NMe2 is C[N-]C)", "what_changes": "the metal M, or the crystal's form", "about": "These values are gathered from the members' own records, and the series may have further members that aren't given here. A pair of members is compared in the methods that have both. The methods disagree on it if two put it in opposite orders, each by more than any stated margin, and it's otherwise too close to tell if one is within that margin. Signs are counted likewise. A percentage is null where the mean size is within the margin. Agreement between methods doesn't show that they're right.", "quantities": [{"quantity": "the static energy of sublimation, in kJ/mol", "methods_and_checks": ["Plane-wave PAW DFT in VASP 6.6.1, at 520 eV, without spin–orbit coupling. rev-vdW-DF2 relaxed the crystal, with its cell and in its starting symmetry unless a mode at Γ proved clearly unstable, and the free molecule. r²SCAN-D4, r²SCAN+rVV10 and, in all but the dearest crystals, PBE0-D4 are single points on those structures. The compound is taken to stay this crystal and to evaporate whole: melting, other crystal forms, the loss of a ligand and decomposition weren't calculated, so a value doesn't show that it can be sublimed. In a check against measurements, rev-vdW-DF2 met our marks for enthalpies and temperatures, but missed our mark for changes between like compounds. They're mostly halides, carbonyls, cyclopentadienyls and β-diketonates, with no amide or alkoxide. Some vibrations, single points and gases' shapes were redone after its first scores. On 69 measured crystals the enthalpy's mean error was 13% in rev-vdW-DF2, 13% in r²SCAN-D4, 19% in r²SCAN+rVV10 and 11% in PBE0-D4, with biases of +8%, +3%, +17% and +3%. Part of that is the measurements', as two of one compound differ by 13% on average, in the 39 that have several. In rev-vdW-DF2 the change between 92 like pairs was off by 14 kJ/mol (81% of its mean size), with the right sign in 40 of the 53 changes of 10 kJ/mol or more. On 29, the kelvins at which a measured pressure is reached were off by 8%, 12%, 8% and 12%, in that order of methods, and the pressures by a mean 1.0, 1.6, 1.0 and 1.7 powers of ten. For the 16 metal-organics, hypothetical packings included, log10 of the calculated pressure over the measured one averaged +1.2, +1.9, +0.1 and +2.4, and 9 M(acac)3's entropies of sublimation were 12 to 20% too high, which r²SCAN+rVV10's high enthalpies offset. Hypothetical packings were off by 24% in 25 enthalpies and 15% in 6 temperatures, in rev-vdW-DF2. The worst temperature, ZrBr4's, was off by -44%."], "members": [{"member": "Ti2(C10H15N)2(NMe2)4 in P2_1/c, COD 7021662", "rev-vdW-DF2": 175.0, "r²SCAN-D4": 153.5, "r²SCAN+rVV10": 182.4, "PBE0-D4": 143.0}, {"member": "V2(C10H15N)2(NMe2)4 in C2/m, COD 7021663", "note": "Free V2(C10H15N)2(NMe2)4 has 3 modes under 15 cm⁻¹ in size. Unless it's only a group's turning, such a mode swings too far in the harmonic model, and each may overstate the pressure two to four times. In r²SCAN-D4, r²SCAN+rVV10 the crystal and the gas settled with unlike moments, so those values are left out.", "rev-vdW-DF2": 169.9, "PBE0-D4": 140.7}], "agreement": {"margin": 2.0, "all methods": {"on_each_member's_sign": {"agree": 2, "disagree": 0}, "on_each_pair's_order": {"agree": 1, "disagree": 0}}, "PBE0-D4 against rev-vdW-DF2": {"on_each_member's_sign": {"agree": 2, "disagree": 0}, "on_each_pair's_order": {"agree": 1, "disagree": 0}, "mean_difference": -30.6, "mean_absolute_difference_as_percent_of_the_mean_size": 17.7, "mean_absolute_difference_in_changes_between_members_as_percent_of_their_mean_size": 54.9}}}]}